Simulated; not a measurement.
{"formula": "Cs2RbScBr6", "space_group": "Pmmn", "property": "refractive index and optical absorption", "method": {"name": "r²SCAN+rVV10 by independent particles, moved to HSE06's gap, without excitons, local fields, phonons or spin–orbit coupling", "program": "dft", "known_error": "In our tests on 54 crystals with direct gaps over 1.2 eV, it missed the refractive index measured below the gap by 3% on average, while Abbe numbers were about a quarter too high, and absorption near the edge was often only half the measured."}, "notes": ["The onsets rest on HSE06's gap, which is too narrow in such halides, and leave out excitons, which lower a real edge and so take back part of that error. In our tests on five, that gap lay from 1.5 eV under the measured edge of absorption to 0.3 above it.", "The remaining notes are on the crystal's structure and ground state.", "The gap of a halide in r²SCAN+rVV10 is typically 25 to 35% too narrow, by our tests."], "caution": "Some of these results are doubtful; see the notes after them.", "structure": {"origin_choice": 2, "cell": {"a": 7.83, "b": 11.563, "c": 8.797}, "sites": [["Cs", "4e", 0.25, 0.0215, 0.2035], ["Rb", "2a", 0.25, 0.25, 0.7043], ["Sc", "2b", 0.25, 0.75, 0.7894], ["Br", "4e", 0.25, 0.5217, 0.7907], ["Br", "4f", 0.5085, 0.25, 0.4179], ["Br", "4f", 0.5151, 0.25, 0.9926]], "relaxed_in": "r²SCAN+rVV10", "starting_structure": "a calculated one from the Alexandria database"}, "values": {"refractive_index_at_long_wavelengths": 1.71, "electronic_permittivity": 2.91, "refractive_index_at_589_nm": 1.74, "birefringence_at_long_wavelengths": 0.003, "birefringence_at_589_nm": 0.004, "abbe_number": 28, "onset_of_direct_absorption_at_1_per_μm_eV": 4.88, "onset_above_band_gap_eV": 0.16, "onset_of_direct_absorption_at_10_per_μm_eV": 5.01, "direct_absorption_at_589_nm_per_μm": 0, "efficiency_of_an_ideal_solar_cell_0.5_μm_thick_by_direct_absorption_percent": 0.0}, "ground_state": {"method": "r²SCAN+rVV10", "program": "dft", "energy_above_hull_meV_per_atom": 34, "magnetic_order": "none"}, "notes_on_the_results": {"notes": ["Every transition is moved up by 0.99 eV, which makes the least direct gap 4.72 eV, as in HSE06. That is also its band gap.", "The transition across r²SCAN+rVV10's least direct gap, at Γ, is forbidden or nearly so: its Kane energy 2|p|²/m is under 0.01 eV. The first transition at that point whose mean Kane energy is 1 eV or more lies 0.28 eV higher.", "The polarisations' onsets lie close together: their spread, from where one reaches 1 per μm to where all do, is 0.07 eV.", "Up to 12 eV, the mean ε₂, smoothed by 0.1 eV, has peaks of 3.0 at 5.5 eV, 2.8 at 6.5 eV and 4.0 at 7.9 eV.", "Spin–orbit coupling, which is left out, narrows the band gap by 0.08 eV, and may move the onsets by as much."]}, "run_times": {"this_property": ["HSE06 single point with band energies (20 atoms, 8 k-points, bands at 5 k-points): 18 s on 32 vCPUs (Intel Xeon).", "r²SCAN+rVV10 single point with independent-particle optics (20 atoms, 24 k-points, 12-point k-mesh for the optics, 223 bands, k·p interpolation between the k-points): 3.0 min on 4 vCPUs (Intel Xeon).", "r²SCAN+rVV10 single point with independent-particle optics (20 atoms, 24 k-points, 1 k-point for the optics, 71 empty bands): 70 s on 4 vCPUs (Intel Xeon).", "Together these used 26 vCPU-minutes."]}}